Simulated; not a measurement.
{"formula": "Y3ScGa2", "space_group": "Ibam", "property": "relaxed structure and formation energy", "method": {"name": "r²SCAN", "program": "dft", "known_error": "On alloys and other crystals with few anions or none in our tests, it missed measured formation enthalpies by 0.05 eV per atom and volumes by 1.5% on average. Its competing phases and elements may have used any of our builds. Put on one zero, their energies agreed within 0.13 meV per atom in nine of ten, but about one magnetic run in fifty ended in another state."}, "notes": ["A learned potential took the relaxation's first steps, and DFT finished it. No distortion of lower symmetry was looked for, except any that an order of spins or orbitals brings, so the crystal may be unstable against one.", "The hull is built from a list of measured and predicted phases of these elements, in the same method. Most of those were relaxed by a learned potential and then loosely by DFT, which in a few left the potential's cell as it was.", "In our tests the cohesive energies of 22 transition metals missed by 0.4 eV per atom on average, and a compound carries its elements' errors in proportion.", "The states at the Fermi level are averaged over about 0.1 eV.", "A label such as Y1 counts that element's sites, in the structure's order.", "The formation energy is relative to hcp Y (ferromagnetic in r²SCAN, unlike the real metal; the moments lower that metal by about 40 meV per Y atom), hcp Sc (ferromagnetic in r²SCAN, unlike the real metal; the moments lower that metal by about 40 meV per Sc atom) and α-Ga.", "Our list of phases has no other structure of this formula, so none was compared.", "r²SCAN can give a metal moments that are too large, or that the real one lacks, and can choose the wrong order."], "values": {"formation_energy_eV_per_atom": -0.496, "energy_above_hull_meV_per_atom": 64, "cohesive_energy_eV_per_atom": 4.17, "band_gap_eV": 0.0, "states_at_fermi_level_per_eV_per_atom": 0.51, "unenhanced_sommerfeld_coefficient_mJ_per_K2_per_mol_of_atoms": 1.2, "density_g_per_cm3": 4.91, "volume_Å3_per_atom": 25.41, "magnetic_order": "ferromagnetic", "kind_of_order_is_decided_in_this_method": true, "net_moment_μB_per_formula_unit": 2.31, "dimensions_of_bonding": 3, "is_polar": false, "nearest_neighbours_Å": {"Sc–Ga": 2.95, "Y–Ga": 3.0}, "neighbours": {"Y1": "4 Ga at 3.01 Å, 6 Y (2 at 3.11 and 4 at 3.61 Å) and 2 Sc at 3.13 Å [cuboctahedron]", "Y2": "5 Ga at 3.00 to 3.34 Å, 2 Sc at 3.56 Å and 6 Y (2 at 3.61, 2 at 3.80 and 2 at 3.81 Å)", "Sc": "4 Ga at 2.95 Å, 2 Sc at 3.11 Å and 6 Y (2 at 3.13 and 4 at 3.56 Å) [cuboctahedron]", "Ga": "2 Sc at 2.95 Å and 7 Y at 3.00 to 3.34 Å"}, "lowest_mixture_of_other_formulas": [{"formula": "YScGa", "space_group": "Pnma", "share_of_atoms": 0.5, "formation_energy_eV_per_atom": -0.575, "structure_is_by_analogy": true}, {"formula": "Y3Ga2", "space_group": "I4/mcm", "share_of_atoms": 0.417, "formation_energy_eV_per_atom": -0.653, "structure_is_from": "the Materials Project"}, {"formula": "Y", "share_of_atoms": 0.083}], "energy_above_that_mixture_meV_per_atom": 64}, "structure": {"cell": {"a": 6.253, "b": 15.656, "c": 6.23}, "sites": [["Y", "4a", 0, 0, 0.25], ["Y", "8j", 0.2414, 0.3193, 0], ["Sc", "4b", 0.5, 0, 0.25], ["Ga", "8j", 0.2404, 0.6279, 0]], "relaxed_in": "r²SCAN", "before_relaxation": {"source": "a calculated one from the Alexandria database", "space_group": "Ibam", "cell": {"a": 6.249, "b": 15.727, "c": 6.229}, "sites": [["Y", "4a", 0, 0, 0.25], ["Y", "8j", 0.2426, 0.3203, 0], ["Sc", "4b", 0.5, 0, 0.25], ["Ga", "8j", 0.24, 0.6298, 0]]}}, "run_times": {"relaxation_and_ground_state": ["The learned potential PET-MAD, first guess at the structure, which DFT may not use (12 atoms): 12 s on 4 vCPUs (AMD EPYC).", "r²SCAN single point, 2 runs (12 atoms): 19 s (32 k-points, spin-polarised) and 19 s (147 k-points, light settings) on 4 vCPUs (AMD EPYC).", "r²SCAN single point, 21 runs (spin-polarised): from 11 s (12 atoms, 147 k-points, light settings) to 86 s (24 atoms, 128 k-points, light settings) on 16 vCPUs (AMD EPYC), summing to 11 min.", "r²SCAN relaxation, 3 runs (spin-polarised, 5 steps): from 24 s to 26 s (both of those: 24 atoms, 60 k-points) on 16 vCPUs (AMD EPYC), summing to 75 s.", "r²SCAN single point, 6 runs (12 atoms, 147 k-points, spin-polarised, light settings): 2.1 to 5.2 min each on 16 vCPUs (AMD EPYC), summing to 18 min.", "r²SCAN single point with band energies (12 atoms, 288 k-points, bands at 169 k-points, spin-polarised): 32 s on 16 vCPUs (AMD EPYC).", "Together these used 8.3 vCPU-hours."]}}